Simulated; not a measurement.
{"formula": "Mg5Rh4In", "space_group": "P4/mmm", "property": "optical response and colour of a metal", "method": {"name": "r²SCAN", "program": "dft", "known_error": "In our tests on 21 metals, its reflectance near 633 nm missed the measured one by 4 percentage points in the median, but by 19 to 28 in copper, TiN and AuAl₂, and in an earlier test by 38 in VN."}, "notes": ["The spectrum is that of independent particles, without local fields or spin–orbit coupling. The free electrons' damping isn't calculated, but taken as 0.1 eV. The transitions between bands are smeared by 0.1 eV, and their lifetimes, which would smooth peaks and dips, are left out.", "A reflectance is a flat surface's at normal incidence, and the colour is that of its mirror reflection in daylight. They and ε are means over polarisations. The film is free-standing and has that mean ε, and the sunlight is AM1.5G. The sphere is far smaller than the wavelength, and a value for a range is a mean over photon energy.", "The lowest plasmon is taken as the first energy at which ε₁ rises through zero with an ε₂ under 2, or under 5 if that zero is sharp. The strongest peak of energy loss can lie far higher."], "values": {"unscreened_plasma_energy_of_free_electrons_eV": 5.71, "least_unscreened_plasma_energy_over_polarisations_eV": 4.48, "polarisation_of_plasmon_and_onset": "across c", "lowest_plasmon_eV": 7.57, "interband_onset_eV": null, "reflectance_percent": {"450 nm": 58, "550 nm": 60, "633 nm": 65, "650 nm": 66}, "permittivity_at_633_nm": {"ε1": -10, "ε2": 15}, "interband_ε2": {"0.5 eV": 72, "0.75 eV": 50, "1 eV": 36, "1.25 eV": 18, "1.5 eV": 17, "2 eV": 14, "3 eV": 8.9, "5 eV": 5.4}, "plasmonic_quality_−ε1/ε2_at_633_nm": 0.67, "colour_CIELAB": {"L*": 83, "a*": 2, "b*": 3, "C*": 3}, "sunlight_absorbed_by_an_opaque_piece_percent": 30, "daylight_through_a_10_nm_film_percent": 29, "width_of_hyperbolic_range_eV": 0.0, "absorption_of_a_small_sphere_in_water_um2_per_um3": {"400 to 700 nm": 21, "700 to 1350 nm": 4.4}, "mean_interband_ε2_from_800_to_2500_nm": 35}, "structure": {"cell": {"a": 3.145, "c": 16.299}, "sites": [["Mg", "1a", 0, 0, 0], ["Mg", "2g", 0, 0, 0.1851], ["Mg", "2g", 0, 0, 0.3671], ["Rh", "2h", 0.5, 0.5, 0.0926], ["Rh", "2h", 0.5, 0.5, 0.2802], ["In", "1d", 0.5, 0.5, 0.5]], "relaxed_in": "r²SCAN", "starting_structure": "a calculated one from the Alexandria database"}, "ground_state": {"method": "r²SCAN", "program": "dft", "energy_above_hull_meV_per_atom": 68, "magnetic_order": "none"}, "notes_on_the_results": {"notes": ["The free electrons' plasma energy is 5.71 eV (6.2 across c and 4.5 along c). The plasmon is given for light polarised across c, where the crystal conducts best. With the transitions between bands, the lowest plasmon lies at 7.57 eV, where that polarisation's ε₁ rises through zero and ε₂, with the free electrons' part, is 2.0. By axis, the lowest plasmons are: 7.57 eV across c and 7.72 eV along c.", "For light polarised across c, the ε₂ of the transitions between bands is already over 1 at 0.3 eV, the lowest energy that is looked at, so no onset is given. A clear window, in which it stays under 1 just above the plasmon, is looked for only where the plasmon lies under 5 eV.", "The absorption of a small sphere of it in water has no strong, clear peak between 0.5 and 5 eV, but rises to 99 μm² per μm³ by 5 eV. The sphere's plasmon needs ε₁ near −3.5 and a small ε₂.", "From 7.58 eV to 7.72 eV, ε₁ is negative for one polarisation and positive for another. But to count as hyperbolic it has to be larger in size than ε₂ in both, and no such range is 0.05 eV wide. Within that stretch it comes nearest at 7.64 eV, where ε is 0.08 + 1.9i across c and −0.08 + 1.9i along c."]}, "run_times": {"this_property": ["r²SCAN single point with independent-particle optics (10 atoms, 392 k-points, 136 bands, k·p interpolation between the k-points): 89 s on 4 vCPUs (AMD EPYC)."]}}